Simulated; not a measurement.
{"formula": "MgIn3Sn3", "space_group": "R-3", "property": "Mössbauer parameters", "of": {"nucleus": "119Sn"}, "method": {"name": "r²SCAN", "program": "dft", "known_error": "In our tests its isomer shifts missed 27 measured ones by 0.12 mm/s on average, and its splittings were typically a quarter off, and too large for tin(II)."}, "notes": ["The parameters are for atoms at rest. Velocities are for the γ ray of 23.87 keV. The splitting has the sign of eQVzz, for the excited level's tabulated quadrupole moment Q of −132 mb (Stone, IAEA, INDC(NDS)-0833, 2021).", "The isomer shift is against CaSnO₃ or SnO₂, from the density at the nucleus by a straight line that is fitted to the measured shifts of 27 sites. How well it ranks similar crystals hasn't been tested.", "Spin–orbit coupling is left out, which can move the gradients at and beside In and Sn. In our tests it moved some heavy elements' by next to nothing, and Bi's in Bi₂Se₃ by over half.", "The remaining notes are on the crystal's structure and ground state.", "r²SCAN puts grey tin, the reference for Sn, about 0.1 eV per atom too far below white tin, the metal (against the real difference in Mehl et al., arXiv:2010.07168). So a metal's formation energy can be about 0.1 eV too high for each Sn atom, as our fit to measured intermetallics also finds, with a wide scatter. That changes its energy above the hull only where elemental Sn is a competing phase."], "values": {"sites": {"Sn": {"isomer_shift_mm_per_s": 2.81, "quadrupole_splitting_mm_per_s": 0.35, "Vzz_1e21_V_per_m2": -3.87, "asymmetry": 0.71, "Vzz_axis": "at 87° to its shortest bond (to Sn)"}}}, "structure": {"cell": {"a": 8.818, "c": 16.132}, "sites": [["Mg", "6c", 0, 0, 0.2444], ["In", "18f", 0.0561, 0.2361, 0.4153], ["Sn", "18f", 0.0595, 0.2452, 0.9173]], "relaxed_in": "r²SCAN", "starting_structure": "a calculated one from the Alexandria database"}, "ground_state": {"method": "r²SCAN", "program": "dft", "energy_above_hull_meV_per_atom": 120, "magnetic_order": "none"}, "notes_on_the_results": {"notes": ["At Sn, a coarser mesh of k-points changes the quadrupole splitting by 0.02 mm/s.", "By Löwdin's projections, Sn's valence shell holds 1.65 s and 2.47 p electrons, of which the p orbital along the axis of Vzz holds 0.91 electrons, and the two across it 0.78 each on average. These counts move charge from anions to cations, so they compare only between sites with like neighbours, and to about 0.03 electron. In our tests an imbalance of under 0.2 electron followed the gradient poorly. In a few test crystals an s electron was worth about +3.6 mm/s of shift, and a p electron −0.4."]}, "run_times": {"this_property": ["r²SCAN single point with electric field gradients, 2 runs (14 atoms): 14 s (324 k-points) and 35 s (640 k-points) on 16 vCPUs (Intel Xeon).", "r²SCAN single point (14 atoms, 324 k-points): 19 s on 16 vCPUs (AMD EPYC).", "Together these used 18 vCPU-minutes."]}}